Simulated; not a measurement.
{"property": "XPS core-level shifts at a defect", "host": "4H-SiC", "formula": "SiC", "space_group": "P6_3mc", "defect": "B on a site of Si next to F on a site of C", "symbol": "B_Si–F_C(+2)", "charge": 2, "series": ["Core-level shifts of B in 4H-SiC", "Core-level shifts of F in 4H-SiC", "Core-level shifts of the host's atoms around a guest on a site of Si next to F on a site of C in 4H-SiC"], "method": "Every value is calculated by DFT, and not measured, in the plane-wave PAW program VASP 6.6.1. The cell has 160 sites, on a lattice from r²SCAN in our DFT code, with one mean-value k-point, a cutoff of 410 eV and the PAW files B_GW, C, F and Si_GW. The start is the lowest state of this charge in an earlier search of many sites, shapes and spins, in r²SCAN and HSE06. Its relaxation is in the meta-GGA r²SCAN, as a closed shell. That state's bonds, charges and core levels are used to choose at most three atoms, within 5.5 Å of the defect. On that structure, r²SCAN, the screened hybrid HSE06 and the GGA PBEsol give each one's binding energy as the difference of two total energies (ΔSCF), without and with a whole core hole. Its electron leaves the cell, the valence electrons relax, and the atoms and the other core electrons are held. The hole has no spin, and there is no spin–orbit coupling. Such an energy holds a constant of the PAW file, so only its shift is given, from a reference in the same supercell. Our own code aligns each cell with the perfect one by its far atoms' core levels, and takes out the potential of a charged defect's images, as Kumagai and Oba's point charges (Phys. Rev. B 89, 195205) in the crystal's calculated static permittivity. Bader charges are from critic2, with the smooth valence density summed in the whole density's basins, so they can differ from all-electron ones. The warm-ups start from neutral atoms' density, which in a charged cell draws a harmless warning from VASP's mixer (BRMIX).", "definitions": "A positive shift is to a higher binding energy. It's that between two peaks of one sample, with one Fermi level, in the limit of few defects. A defect that moves the Fermi level also moves all the peaks together, which isn't counted. A charged defect's own potential is counted, with no screening by free carriers or by a nearby defect of the other sign. The initial-state part is from the Kohn–Sham core level in the ground state, and the screening part is the rest, which is negative where the electrons screen the hole better than at the reference. The final state is the one that an SCF with a closed shell reached, and there are no satellites, widths or intensities. Few atoms lie beside a dilute defect, so a shift doesn't show that its peak could be seen. A small v is a vacancy.", "lab_check": "This method missed its lab check, whose mark was a mean miss of 25%. On 36 shifts of a host's atom with one or two known bonds changed, r²SCAN's mean miss was 0.63 eV, or 56% of the measured shifts' mean size (59% in HSE06 and 52% in PBEsol). Of the 34 that were measured at 0.3 eV or more, it gave 33 the right sign and 1 almost no shift, but it gave the smaller shift of Si–H in silicon the wrong sign. All are lines of O, C, Si, Ge or As, so no metal's line was checked, and none was measured at a lone defect in a bulk crystal. They are of the same bond at a surface, at an interface or in a film, where its strain, screening and charge differ. Our shift was too large in 13 of the 14 where our defect was charged (mostly O–H), and too small in 15 of the 22 where it was neutral. On 6 shifts between two forms of a guest, mostly in heavily doped or implanted samples, r²SCAN's mean miss was 2.55 eV (89%), with every sign right. Most of that miss is from two shifts in SiO₂ between forms of opposite charge, which it made about 2.5 times too large.", "known_error": "In our tests in r²SCAN, a cell about twice as large moved 35 shifts at 16 charged defects by a mean 0.02 eV (1.5% of their mean size) and at most 0.08, and 12 shifts at 6 neutral ones by a mean 0.04 eV (6%) and at most 0.15, at a deep defect in silicon. A cutoff of 600 eV with harder PAW files for the light elements moved 20 shifts by a mean 0.01 eV (0.7%). Like atoms' core levels in the perfect cells differ by up to 0.04 eV, and mostly by under 0.01, so a shift of under 0.1 eV means little. Searching 61 defects again, with three times the random moves, found a lower state at 7 of their 183 stable charges (4%).", "notes": ["In our test on one pair of gas molecules, the frozen core of this PAW file for B made the B 1s shift 7% larger than all-electron ΔSCF's in PySCF."], "lines": [{"line": "B 1s", "atom": "B1", "which": "the defect's own B", "neighbours_in_r²SCAN": "3 C at 1.63 to 1.64 Å", "Bader_charge_in_r²SCAN_e": 1.82, "against": "the line of B_Si(-1) in the same crystal", "shift_eV": {"r²SCAN": 1.6, "HSE06": 1.69, "PBEsol": 1.44}, "agreement_between_methods": "The three methods agree on the sign. They span 0.25 eV, or 16% of their mean size.", "parts_in_r²SCAN_eV": {"initial_state": 1.49, "screening": 0.11}, "alignment_and_images_included_in_r²SCAN_eV": 0.98, "reference_sites_in_r²SCAN": [{"neighbours": "4 C at 1.77 to 1.78 Å", "Bader_charge_e": 1.7}]}, {"line": "F 1s", "atom": "F2", "which": "the defect's own F", "neighbours_in_r²SCAN": "3 Si at 1.93 to 2.33 Å", "Bader_charge_in_r²SCAN_e": -0.93, "against": "the line of F_C(+1) in the same crystal", "shift_eV": {"r²SCAN": 0.58, "HSE06": 0.59, "PBEsol": 0.49}, "agreement_between_methods": "The three methods agree on the sign. They span 0.10 eV, or 18% of their mean size.", "parts_in_r²SCAN_eV": {"initial_state": 0.89, "screening": -0.31}, "alignment_and_images_included_in_r²SCAN_eV": 0.24, "reference_sites_in_r²SCAN": [{"neighbours": "2 Si at 1.79 to 1.80 Å", "Bader_charge_e": -0.99}]}, {"line": "C 1s", "atom": "C4", "which": "the C whose bonds the defect changes most, or one of several such, which is on or near a site of its own, 1.6 Å from the nearest part of the defect", "neighbours_in_r²SCAN": "1 B at 1.63 Å and 3 Si at 1.91 to 1.92 Å", "Bader_charge_in_r²SCAN_e": -2.6, "against": "the line of C on the same kind of site in the perfect crystal", "shift_eV": {"r²SCAN": 0.86, "HSE06": 0.87, "PBEsol": 0.84}, "shift_from_the_mean_line_of_all_its_sites_eV": {"r²SCAN": 0.84, "HSE06": 0.84, "PBEsol": 0.81}, "agreement_between_methods": "The three methods agree on the sign. They span 0.03 eV, or 4% of their mean size.", "parts_in_r²SCAN_eV": {"initial_state": 0.89, "screening": -0.03}, "alignment_and_images_included_in_r²SCAN_eV": 0.56, "reference_sites_in_r²SCAN": [{"is_this_atom's": true, "share": 0.5, "neighbours": "4 Si at 1.88 to 1.90 Å", "Bader_charge_e": -2.73, "shift_from_the_mean_eV": -0.03}, {"share": 0.5, "neighbours": "4 Si at 1.89 Å", "Bader_charge_e": -2.73, "shift_from_the_mean_eV": 0.03}]}], "structure_in_r²SCAN": {"shape": "One B lies 0.48 Å from a 4-fold site of Si, with 3 C at 1.63 to 1.64 Å. One F lies 0.31 Å from a 4-fold site of C, with 3 Si at 1.93 to 2.33 Å. Those two atoms are 2.63 Å apart. The site of Si that holds B is of kind 1 of 2, which has 4 C at 1.88 to 1.89 Å in the perfect crystal. The site of C that holds F is of kind 1 of 2, which has 4 Si at 1.88 to 1.90 Å in the perfect crystal.", "largest_force_eV_per_Å": 0.01, "triplet_above_the_closed_shell_at_this_structure_and_k_point_eV": 2.32, "nearest_and_most_shifted_atoms": {"columns": "atom, x, y and z (Å from the defect's middle), Bader charge (e), and initial-state shift (eV; B 1s, C 1s, F 1s and Si 2p) from its own site in the perfect crystal, or for one of the defect's own atoms from its reference", "rows": ["B1 0.003 1.265 0.357 +1.82 +1.49", "F2 -0.003 -1.265 -0.357 -0.93 +0.89", "C3 1.406 1.665 -0.369 -2.61 +0.86", "C4 -1.402 1.663 -0.367 -2.60 +0.89", "C5 0.001 0.856 1.941 -2.61 +0.82", "Si6 -1.690 -1.979 0.265 +2.77 +1.82", "Si7 1.696 -1.979 0.265 +2.77 +1.83", "Si8 0.003 -0.974 -2.671 +2.66 +1.72", "Si9 -1.519 3.489 0.207 +2.72 +0.61", "Si10 1.528 3.495 0.203 +2.72 +0.61", "Si11 -0.001 2.614 2.707 +2.71 +0.58", "C12 -1.537 -3.654 -0.437 -2.73 +0.95", "C13 1.539 -3.656 -0.437 -2.72 +0.95", "C14 -1.523 -1.846 2.077 -2.73 +0.95", "C15 1.523 -1.844 2.075 -2.73 +0.95", "C16 -3.035 -0.964 -0.434 -2.71 +1.05", "C17 3.038 -0.960 -0.437 -2.71 +1.05", "C18 -1.543 -1.867 -2.959 -2.73 +1.11", "C19 1.548 -1.868 -2.960 -2.72 +1.11", "C20 0.001 0.807 -2.956 -2.72 +1.04"]}, "references": {"B_Si(-1)": "One B lies on a 4-fold site of Si, with 4 C at 1.77 to 1.78 Å. The site of Si that holds B is of kind 2 of 2, which has 4 C at 1.89 to 1.90 Å in the perfect crystal.", "F_C(+1)": "One F lies 0.86 Å from a 4-fold site of C, with 2 Si at 1.79 to 1.80 Å. The site of C that holds F is of kind 2 of 2, which has 4 Si at 1.89 Å in the perfect crystal."}, "primitive_cell_Å": ["3.0779 0.0000 0.0000", "-1.5390 2.6655 0.0000", "0.0000 0.0000 10.0772"], "supercell_matrix": [[0, 4, 0], [2, -1, -1], [-5, -2, 0]], "nearest_image_Å": 12.3}, "run_times": ["r²SCAN relaxation in VASP, with core levels and a triplet's single point, 3 runs (160 atoms): 277 to 634 s each on 16 vCPUs (AMD EPYC).", "r²SCAN relaxation of the perfect cell in VASP, with core levels and Bader charges (160 atoms): 369 s on 16 vCPUs (AMD EPYC).", "r²SCAN single point in VASP, and its Bader charges in critic2, 4 runs (160 atoms): 179 to 231 s each on 16 vCPUs (AMD EPYC).", "r²SCAN single points without a core hole and with each, in VASP, from a semilocal warm-up, 4 runs (160 atoms): 423 to 752 s each on 16 vCPUs (AMD EPYC, Intel Xeon).", "HSE06 single point without a core hole, in VASP, from a semilocal warm-up, 4 runs (160 atoms): 336 to 768 s each on 16 vCPUs (AMD EPYC, Intel Xeon).", "HSE06 single point with a core hole, in VASP, from a semilocal warm-up, 7 runs (160 atoms): 372 to 773 s each on 16 vCPUs (AMD EPYC).", "PBEsol single points without a core hole and with each, in VASP, from a semilocal warm-up, 4 runs (160 atoms): 192 to 465 s each on 16 vCPUs (AMD EPYC).", "PBEsol single point without a core hole, in VASP, from a semilocal warm-up (160 atoms): 72 s on 16 vCPUs (AMD EPYC)."]}